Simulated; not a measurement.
{"formula": "TiFe", "space_group": "Pm-3m", "property": "phonon-limited electrical resistivity", "method": {"name": "Harmonic phonons and their coupling to the electrons by linear response in r²SCAN, without spin–orbit coupling, and then the Boltzmann equation, whose result our own script scales to the converged plasma energy", "program": "dft", "known_error": "In our tests it gave 0.35 to 1.6 times the measured resistivities of 37 compounds, and typically 0.85 times."}, "notes": ["The mesh of phonons stands for a supercell 12 Å wide. The electrons' smearing of 0.4 eV, with which the phonons were calculated, can hide a weak charge-density wave. For the sums over the Fermi surface, the phonons and their coupling were interpolated onto a much denser mesh.", "The wire is a square one along an edge of the cubic cell, whose walls scatter every electron diffusely. Wires in other directions may differ: in our two tests on cubic metals, they gave up to 7% more in NiAl, and about twice as much in ReO₃.", "In our tests on 20 superconductors, λ in r²SCAN was typically 1.5 times the value inferred from experiment."], "caution": "Some of these results are doubtful; see the notes after them.", "structure": {"cell": {"a": 2.938}, "sites": [["Ti", "1a", 0, 0, 0], ["Fe", "1b", 0.5, 0.5, 0.5]], "relaxed_in": "r²SCAN", "starting_structure": "a measured one from the Crystallography Open Database"}, "values": {"resistivity_300K_microohm_cm": 6.8, "resistivity_rise_300K_percent_per_K": 0.41, "resistivity_77K_microohm_cm": 0.55, "resistivity_of_8nm_wire_along_best_of_three_axes_300K_microohm_cm": 34, "current_weighted_mean_free_path_300K_nm": 37, "drude_lifetime_300K_fs": 52, "electronic_thermal_conductivity_by_wiedemann_franz_300K_W_per_m_K": 110, "plasma_energy_eV": 3.7, "root_mean_square_fermi_speed_1e6_m_per_s": 0.6, "states_of_both_spins_at_fermi_level_per_eV_per_atom": 0.19, "electron_phonon_coupling_lambda": 0.1, "transport_electron_phonon_coupling": 0.1, "phonon_energy_below_which_half_of_the_transport_coupling_lies_meV": 30, "phonon_energy_below_which_half_of_the_resistivity_at_77K_lies_meV": 23}, "measured": ["Measured: resistivity 16.7 μΩ cm (CsCl type, 298 K, residual resistivity ratio 8)."], "ground_state": {"method": "r²SCAN", "program": "dft", "energy_above_hull_meV_per_atom": 0, "magnetic_order": "none"}, "notes_on_the_results": {"notes": ["In μΩ cm, the resistivity is 1207 times the transport coupling, λ_tr, over the square of the plasma energy in eV, times 0.89 for how fully 300 K excites the phonons, and times 0.91 for the rest: the current favours the states that scatter least, and the bands change within kT of the Fermi level. The rise with temperature and the value at 77 K are by Ziman's formula, which at 77 K lay 10 to 80% above the full Boltzmann equation in our tests.", "The mean free path isn't scaled to the converged plasma energy, and its convergence with the mesh for the Fermi surface wasn't checked. With an eighth of the points on the mesh for the Fermi surface, the resistivity comes out within 1%, and the wire's differs by under 1%. The full mesh's density of states is within 3% of the converged one. The phonons' own mesh wasn't refined. At q = (0.5, 0, 0) and q = (0.5, 0.5, 0) in the reciprocal axes of the cell that is given, where a distortion would double the primitive cell, the phonons are merely interpolated, so an instability there could be missed."]}, "run_times": {"this_property": ["r²SCAN single point (2 atoms, 500 k-points): 3 s on 4 vCPUs (Intel Xeon).", "r²SCAN relaxation, 2 runs (2 atoms, 4 steps): 9 s (3,456 k-points) and 12 s (8,788 k-points) on 4 vCPUs (Intel Xeon).", "r²SCAN DFPT electron–phonon coupling with its ground state, Boltzmann resistivity and Eliashberg equations (2 atoms, 1,458 k-points, 54-point q-mesh, 27,648-point fine k- and q-mesh): 2.5 min on 16 vCPUs (AMD EPYC).", "Together these used 41 vCPU-minutes."]}}